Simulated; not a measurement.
{"formula": "Rb2HgFeBr6", "space_group": "C2/m", "property": "magnetic ground state among collinear orders", "method": {"name": "r²SCAN+U+rVV10 (U = 2.5 eV on Fe)", "program": "dft", "known_error": "On oxides and halides with a U in our tests, it told rightly whether a magnet has a net moment or is an antiferromagnet in 158 of 184, missed measured ordered moments by 0.3 μB on average, and gave an order to 10 of 11 that really have none. Its competing phases and elements may have used any of our builds. Put on one zero, their energies agreed within 0.13 meV per atom in nine of ten, but about one magnetic run in fifty ended in another state."}, "notes": ["The moments are spins alone, and a site's is that within a sphere whose radius is about 0.4 of its atom's shortest bond.", "The values with spin–orbit coupling rest on a further run, with no atom moved and the spins started along c. All the others leave it out.", "In our tests on five chlorides and bromides, the gap in r²SCAN with a U was up to 1.5 eV too narrow.", "With a U, an order of the d orbitals can distort a crystal far more than it really does."], "caution": "Some of these results are doubtful; see the notes after them.", "values": {"magnetic_order": "antiferromagnetic", "kind_of_order_is_decided_in_this_method": true, "net_moment_μB_per_formula_unit": 0.0, "site_moments_μB": {"Fe": [3.61, -3.61]}, "with_spin_orbit": {"sizes_of_spin_moments_μB": {"Fe": 3.6}}, "without_it_on_the_same_k_points": {"sizes_of_spin_moments_μB": {"Fe": 3.61}}, "list_of_orders": [{"order": "the ground state's order (spins opposed in all of the Fe–Fe pairs at 7.34 Å, all at 7.50 Å and all at 7.64 Å)", "energy_meV_per_magnetic_atom": -8.5}, {"order": "spins opposed in none of the Fe–Fe pairs at 7.34 Å, none at 7.50 Å and all at 7.64 Å", "energy_meV_per_magnetic_atom": -8.0}, {"order": "spins opposed in all of the Fe–Fe pairs at 7.34 Å, all at 7.50 Å and none at 7.64 Å", "energy_meV_per_magnetic_atom": -7.4}, {"order": "spins opposed in none of the Fe–Fe pairs at 7.34 Å, all at 7.50 Å and half at 7.64 Å", "energy_meV_per_magnetic_atom": -4.4}, {"order": "parallel spins", "energy_meV_per_magnetic_atom": 0}]}, "structure": {"cell": {"a": 10.353, "b": 11.232, "c": 7.351, "beta": 133.66}, "sites": [["Rb", "4g", 0, 0.2509, 0], ["Hg", "2c", 0, 0, 0.5], ["Fe", "2d", 0, 0.5, 0.5], ["Br", "4h", 0, 0.2699, 0.5], ["Br", "4i", 0.1876, 0, 0.3791], ["Br", "4i", 0.3146, 0, 0.017]], "relaxed_in": "r²SCAN+U+rVV10 (U = 2.5 eV on Fe)", "starting_structure": "a calculated one from the Alexandria database"}, "ground_state": {"method": "r²SCAN+U+rVV10", "program": "dft", "energy_above_hull_meV_per_atom": 35}, "notes_on_the_results": {"notes": ["By their coarse meshes of k-points, the list's energies can be several meV off.", "The crystal's relaxation began in space group R-3 with 10 atoms in the primitive cell, and didn't keep that symmetry.", "Spins are opposed in all of the Fe–Fe pairs at 7.35 Å and in all at 7.49 Å. With its spins parallel, the net moment is 4.00 μB per formula unit, which counts the spin outside the spheres too.", "This is the lowest state found from seven collinear starts. The list's distances and energies, per Fe, are from rougher runs with fewer k-points, on the structure relaxed from parallel spins. With the two compared states relaxed and with the full k-points, this state lies 9.0 meV per Fe below parallel spins. The list leaves out further states, from −3.6 up.", "The electrons with a U may settle in several states, and this is the lowest that a search found in this cell. The orbitals with a U have less symmetry than the starting structure, and the atoms were free to follow. A run that starts from free atoms' orbitals, with high parallel spins, ends instead in a metal. That lies 32 meV per atom above the lowest state that a search of the orbitals finds, with both on a starting guess that a learned potential had relaxed and DFT hadn't."]}}